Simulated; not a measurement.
{"formula": "NaPbYO3", "space_group": "P2_1/m", "property": "electric field gradients and quadrupole couplings", "method": {"name": "r²SCAN+rVV10", "program": "dft", "known_error": "In our tests on 74 crystals, 83 quadrupole couplings of various elements lay typically 10% from the measured ones, and within 25% four times in five, though small ones can be far off."}, "notes": ["The gradients are for atoms at rest. Vzz is the tensor's principal value of largest size. A coupling is the size of eQVzz/h, for the isotope's tabulated quadrupole moment Q (Stone, IAEA, INDC(NDS)-0833, 2021). A site's number counts its element's sites in the structure's order.", "Spin–orbit coupling is left out, which can move the gradients at and beside Pb. In our tests it moved some heavy elements' by next to nothing, and Bi's in Bi₂Se₃ by over half.", "We haven't compared a gradient at Pb with measurement, so the known error doesn't cover it.", "The remaining notes are on the crystal's structure and ground state.", "The gap in r²SCAN+rVV10 is typically 20 to 30% too narrow, by our tests."], "values": {"sites": {"Na": {"Vzz_1e21_V_per_m2": 2.21, "asymmetry": 0.15, "Vzz_axis": "at 88° to its shortest bond (to O)", "isotope": "23Na", "quadrupole_coupling_size_MHz": 5.55, "highest_NQR_line_MHz": 2.79}, "Pb": {"Vzz_1e21_V_per_m2": -29.4, "asymmetry": 0.21}, "Y": {"Vzz_1e21_V_per_m2": 7.93, "asymmetry": 0.39}, "O1": {"Vzz_1e21_V_per_m2": -4.76, "asymmetry": 0.07, "isotope": "17O", "quadrupole_coupling_size_MHz": 2.95, "highest_NQR_line_MHz": 0.883}, "O2": {"Vzz_1e21_V_per_m2": 4.75, "asymmetry": 0.2, "isotope": "17O", "quadrupole_coupling_size_MHz": 2.94, "highest_NQR_line_MHz": 0.876}, "O3": {"Vzz_1e21_V_per_m2": 0.67, "asymmetry": 0.72, "isotope": "17O", "quadrupole_coupling_size_MHz": 0.413, "highest_NQR_line_MHz": 0.114}}}, "structure": {"cell": {"a": 6.487, "b": 3.401, "c": 8.568, "beta": 95.91}, "sites": [["Na", "2e", 0.0835, 0.25, 0.346], ["Pb", "2e", 0.7628, 0.25, 0.0346], ["Y", "2e", 0.4174, 0.25, 0.6562], ["O", "2e", 0.1309, 0.25, 0.7835], ["O", "2e", 0.4816, 0.25, 0.1724], ["O", "2e", 0.6943, 0.25, 0.5094]], "relaxed_in": "r²SCAN+rVV10", "starting_structure": "a calculated one from the Alexandria database"}, "ground_state": {"method": "r²SCAN+rVV10", "program": "dft", "energy_above_hull_meV_per_atom": 79, "magnetic_order": "none"}, "run_times": {"this_property": ["r²SCAN+rVV10 single point with electric field gradients (12 atoms, 210 k-points): 5 s on 16 vCPUs (AMD EPYC)."]}}